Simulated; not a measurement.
{"formula": "YCuSe2", "space_group": "P3m1", "property": "lattice thermal conductivity", "of": {"temperature_K": 600}, "method": {"name": "the phonons' Boltzmann equation with three-phonon, four-phonon and isotope scattering, and wave-like tunnelling between branches, on forces from r²SCAN", "program": "The DFT code, phono3py 4.13 and FourPhonon 1.3, with our own scripts for the force constants", "known_error": "In our tests near 300 K, some in PBEsol, crystals that were too anharmonic for this method or had imaginary modes came out at 0.3 to 4 times the measured value."}, "notes": ["The crystal is taken as perfectly ordered, and any mixing of its elements on one kind of site, as in a solid solution, would usually lower the conductivity, and greatly if their masses differ widely.", "An element's sites are numbered in the order in which the structure lists them.", "Wavevectors q are in the reciprocal axes of the conventional cell.", "The remaining notes are on the crystal's structure and ground state.", "r²SCAN puts Cu's and Ag's filled d levels too high, so such a compound's gap is typically 0.6 to 1.1 eV too narrow, and can close."], "caution": "Some of these results are doubtful; see the notes after them.", "structure": {"cell": {"a": 4.08, "c": 6.404}, "sites": [["Y", "1a", 0, 0, 0], ["Cu", "1b", "1/3", "2/3", 0.3844], ["Se", "1b", "1/3", "2/3", 0.7628], ["Se", "1c", "2/3", "1/3", 0.2737]], "relaxed_in": "r²SCAN", "starting_structure": "a calculated one from the Materials Project"}, "values": {"conductivity_W_per_m_K": null}, "ground_state": {"method": "r²SCAN", "program": "dft", "energy_above_hull_meV_per_atom": 12, "magnetic_order": "none"}, "notes_on_the_results": {"notes": ["The conductivity isn't settled, since in displacements as large as thermal motion's at 600 K the cubic forces are 30.6% of the harmonic ones, and we trust force constants of the lattice at rest only up to 30%. The fitted force constants give no imaginary phonon.", "Its phonons' widths are on average 9.5% of their frequencies, where we trust this perturbation theory only up to 8%. The solution itself came to 1.62 W/(m K), as a mean over directions. That and the figures below may be far off, and count as no values. In our tests, crystals that were too anharmonic mostly came out at 0.4 to 0.9 times their measured conductivities, but CuI at 4 times. The force constants were fitted to the forces in 150 randomly displaced supercells, with Born charges found by perturbation theory with r²SCAN.", "By direction, the solution came to 1.79 W/(m K) in the plane of a and b, and 1.29 along c.", "The heat capacity is 1.78 MJ/(m³ K). In displacements as large as classical thermal motion's, the cubic forces are 31% of the harmonic ones. The strongest bonds set that figure, which says little of a loosely held atom. Over all the modes, most of which carry little heat, the phonons' widths are on average 9.5% of their frequencies. Four-phonon collisions make 18% of the scattering of those that carry the heat.", "Half of the heat is carried by phonons below 35 cm⁻¹, and nine tenths below 72, in a spectrum that reaches 248. Half is carried by free paths of over 29 nm, in modes that hold 0.67% of the heat capacity. Half is carried by phonons that are faster than 2.2 km/s, and half by those that live longer than 12 ps. These medians follow whichever modes still carry the heat, so more scattering can raise them.", "By frequency, in steps of 20 cm⁻¹ from zero, the shares of the heat are 22, 37, 24, 8, 3 and 1%, with 4% above 120. By branch, counted from the lowest at each wavevector, the first 6 carry 39, 34, 20, 1, 2 and 1%, and the other 6 together 4%.", "These are the 8 modes with the largest shares of the heat on this mesh of 3,971 wavevectors, each with its number of equivalent wavevectors, its frequency, speed and lifetime, and their joint share: branch 1 at q = (1/19, 0, 0), ×6, 10 cm⁻¹, 2.1 km/s, 120 ps, 4.8%; branch 2 at q = (1/19, 0, 0), ×6, 13 cm⁻¹, 2.6 km/s, 60 ps, 3.5%; branch 3 at q = (1/19, 0, 0), ×6, 23 cm⁻¹, 4.6 km/s, 16 ps, 2.9%; branch 1 at q = (1/19, 0, 1/11), ×6, 14 cm⁻¹, 2.1 km/s, 81 ps, 2.7%; branch 2 at q = (1/19, 0, 1/11), ×6, 18 cm⁻¹, 2.6 km/s, 48 ps, 2.5%; branch 2 at q = (0, 1/19, 1/11), ×6, 18 cm⁻¹, 2.6 km/s, 41 ps, 2.1%; branch 1 at q = (1/19, 1/19, 1/11), ×12, 23 cm⁻¹, 2.5 km/s, 23 ps, 1.8%; branch 3 at q = (0, 1/19, 1/11), ×6, 28 cm⁻¹, 4.0 km/s, 15 ps, 1.8%. The modes nearest Γ also stand for the longer waves that the mesh misses, so their shares, and those of the lowest frequencies, depend on the mesh. The four-phonon rates are sampled at random, so the lifetime and share of a mode that is scattered mostly that way can be far off.", "It would be 20% higher without four-phonon scattering, the same with one isotope of each element, and 1% lower by relaxation times, which treat every collision as resisting the flow. Tunnelling between modes gives 12% of it, or 0.20 W/(m K), which is left out of the shares of the heat above. Our own correction for the longest sound waves, which phono3py's mesh samples poorly, gives 10% of the conductivity. In grains of 100 nm, whose walls scatter every phonon, it is 1.20 W/(m K), or 74% as much. That includes 0.19 W/(m K) of tunnelling, which was calculated again with the walls' scattering added to the modes' widths. Of the heat in those grains, tunnelling aside, half is carried below 42 cm⁻¹ and nine tenths below 83, and the lowest three branches carry 90%. With tunnelling, the conductivity within such a grain is 1.35 W/(m K) along a, 1.35 along b and 0.88 along c. Tunnelling isn't calculated again for the mean values without four-phonon scattering and with one isotope of each element, but is held at 0.20 W/(m K).", "By the fitted force constants, the lowest optical mode at Γ is 79 cm⁻¹, moving the atoms mostly perpendicular to c, with 51% of its kinetic energy on Cu, 30% on Se (22% on Se1) and 19% on Y; and the lowest mode of the waves that double the cell, at A, is 34 cm⁻¹, moving the atoms mostly perpendicular to c, with 47% of its kinetic energy on Se (24% on Se2 and 23% on Se1), 28% on Y and 25% on Cu. Under 40 cm⁻¹ the fit can be off by tens of cm⁻¹, and can hide a weak instability. A mode can be low because its atoms are heavy, so these shares needn't show which atom is held most loosely.", "At 600 K its phonons are strongly damped. Heat then also shifts their frequencies, which is left out, and can change the value by a third or more.", "A separate calculation of its harmonic spectrum, by frozen waves, found no imaginary mode at its own wavevectors.", "The remaining notes are on the crystal's structure and ground state.", "Another structure of this formula, one built by analogy with a form of CuScSe₂, in space group C2/m, lies 9 meV per atom below the crystal."]}, "run_times": {"this_property": ["Drawing of randomly displaced supercells: 1 s on 4 vCPUs (AMD EPYC).", "r²SCAN single point, 24 runs: from 6 s (32 atoms, 12 k-points) to 76 s (32 atoms, 36 k-points) on 16 vCPUs, summing to 6.4 min.", "r²SCAN single point, 130 runs: from 16 s (20 atoms, 12 k-points) to 50 s (24 atoms, 18 k-points) on 4 vCPUs (Intel Xeon), summing to 62 min.", "r²SCAN DFPT permittivity and Born charges with their ground state (4 atoms, 240 k-points, further k-points of its own for the field's response): 57 s on 4 vCPUs (Intel Xeon).", "phono3py and FourPhonon, phonon Boltzmann transport with three-phonon scattering and randomly sampled four-phonon processes, after a fit of force constants to given forces (4 atoms, 3,971 three-phonon q-points): 4.2 min on 16 vCPUs (AMD EPYC).", "Together these used 7.0 vCPU-hours."]}}